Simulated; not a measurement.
{"formula": "SrSnSi3O9", "space_group": "P-6c2", "property": "point defect", "of": {"defect": "Sr vacancy"}, "method": {"name": "DD-RSH-CAM supercell at one k-point, with the atoms held where r²SCAN left them after a search in PBEsol, and corrected for its size", "program": "VASP 6.6.1, with our DFT code for the band gap and the permittivities, and pydefect 0.10.1 for the correction"}, "notes": ["Charges from +2 to −2 were calculated, in a supercell of 84 atoms whose images lie 9.9 Å apart. There, at one mean-value k-point, away from Γ, VASP relaxed 26 defect structures with PBEsol, and then, with r²SCAN, the best at each charge that the defect held. A relaxation stops, often at its first step in the second functional, once it is predicted to gain under 4 meV more in the first or 8 meV in the second, and that gain is counted. One that runs out of steps may have up to 50 meV left. The size correction (after Kumagai and Oba) uses a static permittivity of 7.2 to 7.6 by axis.", "VASP then ran DD-RSH-CAM on four of the defect's structures and on the perfect cell, with the atoms held. Those are the states that were stable in r²SCAN or might become so, and the hybrid hasn't tested any other charge. The valence-band top is the perfect cell's highest level, moved by r²SCAN's step from its k-point to the true top, and the gap of 8.3 eV is DD-RSH-CAM's by our DFT code. These values leave out spin–orbit coupling, which hardly changes the ground state's gap. DD-RSH-CAM's share of exact exchange falls from 100% at short range to 37% at long range, which is the inverse of the crystal's electronic permittivity, and is half way between at 0.3 Å.", "At a charge of 0 or above, the vacancy's holes can bond the anions around it in many ways. So further starting structures brought those anions together, or moved one towards the empty site. The most promising new structures, if any, were also relaxed in r²SCAN, and count where it finds them clearly lower. A still lower one isn't ruled out.", "Only the nearest neighbours are listed, so longer bonds may be left out.", "In our tests on nine oxides of Zn, Cd or main-group metals, DD-RSH-CAM's gap was always wider than the measured one, by 0.7 eV on average. So this gap may be too wide, and levels may lie nearer one edge or both than is given.", "The remaining notes are on the crystal's structure and ground state.", "The gap in r²SCAN is typically 20 to 30% too narrow, by our tests."], "caution": "Some of these results are doubtful; see the notes after them.", "values": {"host_band_gap_eV": 8.3, "stable_charges": null, "transition_levels": [{"charges": "+1/-1", "above_valence_band_eV": null, "below_conduction_band_eV": null}, {"charges": "-1/-2", "above_valence_band_eV": 3.11, "below_conduction_band_eV": 5.2}]}, "structure": {"cell": {"a": 6.614, "c": 9.902}, "sites": [["Sr", "2a", 0, 0, 0], ["Sn", "2c", "1/3", "2/3", 0], ["Si", "6k", 0.4379, 0.0497, 0.25], ["O", "6k", 0.4157, 0.2852, 0.25], ["O", "12l", 0.0873, 0.3969, 0.1135]], "relaxed_in": "r²SCAN", "starting_structure": "a guess, made by putting other elements into another crystal's structure, and relaxing or resizing it with learned potentials"}, "ground_state": {"method": "r²SCAN", "program": "our DFT code", "energy_above_hull_meV_per_atom": 0, "magnetic_order": "none"}, "notes_on_the_results": {"notes": ["As the Fermi level rises through the gap, the defect's charge seems to go from +1 to −1, then −2. (+1/−1) isn't settled: at a charge of 0, a further hole may well be held like the one before it, but this method can't show by how much. Whatever that state's energy, the charges +1 and −1 cross 1.50 eV above the valence-band top and 6.81 eV below the conduction-band bottom, so the acceptor level is at least that deep. The charge of +1 may not be stable at all, since the state at a charge of 0 may lie lower. (−1/−2) lies 3.11 eV above the valence-band top and 5.20 eV below the conduction-band bottom.", "Counting from the valence-band top, the study from r²SCAN's energies, in HSE06's gap of 5.7 eV, has (0/−1) not settled; (−1/−2) at 2.08 eV. That puts (−1/−2) 3.65 eV below HSE06's conduction-band bottom. That study's energy at a charge of −1 isn't plain r²SCAN's, whose self-interaction tends to spread a carrier. The trapped hole's energy is taken from its orbital, as calculated in the same structure without that carrier.", "At a charge of −2, its 6 nearest O (at first 2.64 Å away) move about 0.2 Å outwards. At a charge of −1, with one unpaired electron and 87% of the atoms' spin on one O, its 6 nearest O (at first 2.64 Å away) move about 0.2 Å outwards. At a charge of +1, with one unpaired electron and 69% of the atoms' spin on one O, one O atom nearby moves 2.0 Å, and then has 1 O at 1.36 Å.", "At a charge of +1, DD-RSH-CAM leaves a force of 2.7 eV/Å, net of any in the perfect cell, on an atom, so that state might gain up to some tenths of an eV by relaxing. With self-interaction taken out, the study in r²SCAN traps a hole 2.08 eV from the valence-band top, at a charge of −1. Methods can differ by half an eV or more on such a carrier, even on one structure."], "on_the_method": {"known_error": "This sort of defect wasn't checked systematically, but donors' levels deeper than 0.1 eV were 0.4 eV from measured ones on average, and anion vacancies' 0.2 eV."}}, "run_times": {"this_property": ["Our DFT code, r²SCAN DFPT permittivity and Born charges with their ground state (28 atoms, 48 k-points, further k-points of its own for the field's response): 17 s on 16 vCPUs (AMD EPYC).", "Our DFT code, RPA@r²SCAN dielectric matrix at one q-point with its ground state (28 atoms, 4 k-points, 1,565 empty bands, 150 eV screening cutoff): 98 s on 16 vCPUs (Intel Xeon).", "Our DFT code, DD-RSH-CAM single point (28 atoms, 18 k-points): 77 s on 16 vCPUs (Intel Xeon).", "Our DFT code, DD-RSH-CAM's screened stand-in single point with band energies (28 atoms, 18 k-points, bands at 1 k-point): 63 s on 16 vCPUs (Intel Xeon).", "Our DFT code, r²SCAN single point (28 atoms, 48 k-points): 28 s on 4 vCPUs (Intel Xeon).", "Our DFT code, HSE06 single point with band energies (28 atoms, 18 k-points, bands at 1 k-point): 35 s on 16 vCPUs (AMD EPYC).", "Our DFT code, r²SCAN single point with band energies (28 atoms, 75 k-points, bands at 4 k-points): 21 s on 4 vCPUs (Intel Xeon).", "Our DFT code, r²SCAN DFPT Γ-point phonons, permittivity and Born charges with their ground state (28 atoms, 48 k-points, further k-points of its own for the field's response): 81 s on 16 vCPUs (AMD EPYC).", "pydefect, finite-size charge corrections, 34 runs: 2 to 3 s each on 4 vCPUs, summing to 89 s.", "Its runs, timed or not, include those on the perfect crystal, and the semilocal search for the defect's structures."]}}